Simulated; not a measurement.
{"formula": "BaNpTcO6", "space_group": "P312", "property": "magnetic ground state among collinear orders", "method": {"name": "r²SCAN+U (U = 1 eV on Np)", "program": "dft", "known_error": "Our tests don't give its error for the magnetic order of a compound of Np or Pu, and it can choose the wrong order, or give one to a crystal that really has none."}, "notes": ["The moments are spins alone, and a site's is that within a sphere whose radius is about 0.4 of its atom's shortest bond. That holds only a third to three quarters of a 4d or 5d ion's spin.", "The values with spin–orbit coupling rest on a further run, with no atom moved and the spins started along c. All the others leave it out. A small change in an actinide's spin doesn't show that the coupling matters little.", "The moments on neptunium are the spins alone, without the orbital moment, which opposes the spin and is usually as large or larger. The real moments on neptunium, and their order, may be quite different, or they may vanish.", "With spin–orbit coupling a gap in r²SCAN+U is usually too narrow, so it needn't be nearer the real one than the gap without."], "caution": "Some of these results are doubtful; see the notes after them.", "values": {"magnetic_order": "antiferromagnetic", "kind_of_order_is_decided_in_this_method": false, "net_moment_μB_per_formula_unit": 0.0, "site_moments_μB": {"Np": [1.33, -1.33], "Tc": [1.57, -1.57]}, "with_spin_orbit": {"sizes_of_spin_moments_μB": {"Np": 1.21, "Tc": 1.57}}, "without_it_on_the_same_k_points": {"sizes_of_spin_moments_μB": {"Np": 1.33, "Tc": 1.57}}, "list_of_orders": [{"order": "the ground state's order (spins opposed in none of the Np–Tc pairs at 3.14 Å, all of the Np–Np pairs at 5.77 Å and none of the Np–Tc pairs at 6.29 Å)", "energy_meV_per_magnetic_atom": -0.5}, {"order": "parallel spins", "energy_meV_per_magnetic_atom": 0}, {"order": "spins opposed in 1/3 of the Np–Tc pairs at 3.14 Å, none of the Np–Np pairs at 5.77 Å and all of the Np–Tc pairs at 6.29 Å", "energy_meV_per_magnetic_atom": 26}, {"order": "spins opposed in all of the Np–Tc pairs at 3.14 Å, all of the Np–Np pairs at 5.77 Å and all of the Np–Tc pairs at 6.29 Å (0.8 μB on Np)", "energy_meV_per_magnetic_atom": 84}, {"order": "Np opposed to Tc (spins opposed in all of the Np–Tc pairs at 3.14 Å, none of the Np–Np pairs at 5.77 Å and all of the Np–Tc pairs at 6.29 Å) (0.8 μB on Np)", "energy_meV_per_magnetic_atom": 85}]}, "structure": {"cell": {"a": 5.443, "c": 5.774}, "sites": [["Ba", "1a", 0, 0, 0], ["Np", "1d", "1/3", "2/3", 0.5], ["Tc", "1f", "2/3", "1/3", 0.5], ["O", "6l", 0.3759, 0.0101, 0.3087]], "relaxed_in": "r²SCAN+U (U = 1 eV on Np)", "starting_structure": "a calculated one from the Alexandria database"}, "ground_state": {"method": "r²SCAN+U", "program": "dft", "energy_above_hull_meV_per_atom": 104}, "notes_on_the_results": {"notes": ["By their coarse meshes of k-points, the list's energies can be several meV off.", "The magnetic order is undecided, since the lowest states are too close to rank with confidence. One of them has a net moment of 4.0 μB per formula unit, and the values are for another. Spins are parallel out to 5.44 Å, and opposed in all of the Np–Np pairs at 5.77 Å and in all of the Tc–Tc pairs at 5.77 Å. The spins form alternating (001) layers, 5.8 Å apart.", "This is the lowest state found from ten collinear starts. The list's distances and energies, per Np or Tc atom, are from rougher runs with fewer k-points, on the structure relaxed from parallel spins. With the full k-points, and relaxed only where that promised a gain, this state lies 0.5 meV per Np or Tc atom below parallel spins. Relaxing this order promised next to no gain, so its structure is the one to which the parallel start relaxed. The gap depends on the order: in r²SCAN+U and on the same k-points, another state, with a net moment of 4.0 μB per formula unit, has a gap that is 0.07 eV narrower. The list leaves out further states, from +26 up.", "The electrons with a U may settle in several states, and this is the lowest that a search found in this cell.", "The crystal has moments on Tc, which has no U, and in our tests on such compounds the gap in r²SCAN+U was typically a third of HSE06's."]}}